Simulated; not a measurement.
{"series": "Capture at the levels of C_O–Zr_Ga in β-Ga₂O₃", "what_changes": "the charge", "about": "These values are gathered from the members' own records, and the series may have further members that aren't given here. A pair of members is compared in the methods that have both. The methods disagree on it if two put it in opposite orders, each by more than any stated margin, and it's otherwise too close to tell if one is within that margin. Signs are counted likewise. A percentage is null where the mean size is within the margin. Agreement between methods doesn't show that they're right.", "quantities": [{"quantity": "the level above the valence band, in eV", "methods_and_checks": ["DFT, in supercells of 120 to 224 sites, with the screened hybrid HSE06, r²SCAN with 1/ε∞ of exact exchange (DD-r²SCAN), the middle-range hybrid HISS and plain r²SCAN. Each has its own band edges and its own curves, along the line between the two charges' minima. A small v is a vacancy. HSE06's levels passed their lab check, missing 55 measured ones, mostly in Si, Ge and GaN, by 0.13 eV on average (10% of the gap), while HISS's and r²SCAN's failed it. HSE06's differences within a host missed by 0.14 eV, nearly their own mean size, its only three in oxides were about 0.4 eV too shallow, and no gate oxide or silicon nitride was checked."], "members": [{"member": "(+3/+2)", "note": "It lies on site 1 of O's 3 kinds (3 Ga at a mean 1.91 Å in the crystal) and site 2 of Ga's 2 kinds (6 O at a mean 2.00 Å in the crystal). +3 is never the stable charge. +2 is never the stable charge. Its own record has further notes.", "HSE06": 1.86, "DD-r²SCAN": 2.51, "HISS": 2.52, "r²SCAN": 0.91}, {"member": "(0/-1)", "note": "Its own record has further notes.", "HSE06": 3.04, "DD-r²SCAN": 3.86, "HISS": 3.75, "r²SCAN": 2.27}], "agreement": {"margin": 0.03, "all methods": {"on_each_member's_sign": {"disagree": 0}, "on_each_pair's_order": {"disagree": 0}}, "DD-r²SCAN against HSE06": {"on_each_member's_sign": {"disagree": 0}, "on_each_pair's_order": {"disagree": 0}, "mean_difference": 0.735, "mean_absolute_difference_as_percent_of_the_mean_size": 30.0, "mean_absolute_difference_in_changes_between_members_as_percent_of_their_mean_size": 14.4}, "HISS against HSE06": {"on_each_member's_sign": {"disagree": 0}, "on_each_pair's_order": {"disagree": 0}, "mean_difference": 0.685, "mean_absolute_difference_as_percent_of_the_mean_size": 28.0, "mean_absolute_difference_in_changes_between_members_as_percent_of_their_mean_size": 4.2}, "r²SCAN against HSE06": {"on_each_member's_sign": {"disagree": 0}, "on_each_pair's_order": {"disagree": 0}, "mean_difference": -0.86, "mean_absolute_difference_as_percent_of_the_mean_size": 35.1, "mean_absolute_difference_in_changes_between_members_as_percent_of_their_mean_size": 15.3}}}, {"quantity": "the mean of the two charges' relaxation energies, in eV", "methods_and_checks": ["DFT, in supercells of 120 to 224 sites, with the screened hybrid HSE06, r²SCAN with 1/ε∞ of exact exchange (DD-r²SCAN), the middle-range hybrid HISS and plain r²SCAN. Each has its own band edges and its own curves, along the line between the two charges' minima. A small v is a vacancy. These missed their lab check: 20 in HSE06, mostly in GaN, were too large by 0.17 eV on average (53% of their mean), as an offset and not a factor, though changes within a host were good to 28%."], "members": [{"member": "(+3/+2)", "note": "It lies on site 1 of O's 3 kinds (3 Ga at a mean 1.91 Å in the crystal) and site 2 of Ga's 2 kinds (6 O at a mean 2.00 Å in the crystal). +3 is never the stable charge. +2 is never the stable charge. Its own record has further notes.", "HSE06": 1.39, "DD-r²SCAN": 1.48, "HISS": 1.54, "r²SCAN": 1.22}, {"member": "(0/-1)", "note": "Its own record has further notes.", "HSE06": 0.97, "DD-r²SCAN": 1.02, "HISS": 1.05, "r²SCAN": 0.91}], "agreement": {"margin": 0.03, "all methods": {"on_each_member's_sign": {"disagree": 0}, "on_each_pair's_order": {"disagree": 0}}, "DD-r²SCAN against HSE06": {"on_each_member's_sign": {"disagree": 0}, "on_each_pair's_order": {"disagree": 0}, "mean_difference": 0.07, "mean_absolute_difference_as_percent_of_the_mean_size": 5.9, "mean_absolute_difference_in_changes_between_members_as_percent_of_their_mean_size": 9.5}, "HISS against HSE06": {"on_each_member's_sign": {"disagree": 0}, "on_each_pair's_order": {"disagree": 0}, "mean_difference": 0.115, "mean_absolute_difference_as_percent_of_the_mean_size": 9.7, "mean_absolute_difference_in_changes_between_members_as_percent_of_their_mean_size": 16.7}, "r²SCAN against HSE06": {"on_each_member's_sign": {"disagree": 0}, "on_each_pair's_order": {"disagree": 0}, "mean_difference": -0.115, "mean_absolute_difference_as_percent_of_the_mean_size": 9.7, "mean_absolute_difference_in_changes_between_members_as_percent_of_their_mean_size": 26.2}}}, {"quantity": "the classical barrier to capturing an electron, in eV, where the level is in the gap and the curves give one under 2.5", "methods_and_checks": ["DFT, in supercells of 120 to 224 sites, with the screened hybrid HSE06, r²SCAN with 1/ε∞ of exact exchange (DD-r²SCAN), the middle-range hybrid HISS and plain r²SCAN. Each has its own band edges and its own curves, along the line between the two charges' minima. A small v is a vacancy. These missed their lab check: half of 16 in HSE06 were 0.12 to 2.3 eV where the measured activation energy is under 0.09, so a high one doesn't show that the real capture is slow."], "members": [{"member": "(+3/+2)", "note": "It lies on site 1 of O's 3 kinds (3 Ga at a mean 1.91 Å in the crystal) and site 2 of Ga's 2 kinds (6 O at a mean 2.00 Å in the crystal). +3 is never the stable charge. +2 is never the stable charge. Its own record has further notes. DD-r²SCAN's and HISS's rest on an extended curve."}, {"member": "(0/-1)", "note": "Its own record has further notes.", "HSE06": 0.01, "HISS": 0.08, "r²SCAN": 0.01}]}, {"quantity": "the classical barrier to capturing a hole, in eV, where the level is in the gap and the curves give one under 2.5", "methods_and_checks": ["DFT, in supercells of 120 to 224 sites, with the screened hybrid HSE06, r²SCAN with 1/ε∞ of exact exchange (DD-r²SCAN), the middle-range hybrid HISS and plain r²SCAN. Each has its own band edges and its own curves, along the line between the two charges' minima. A small v is a vacancy. These missed their lab check: half of 16 in HSE06 were 0.12 to 2.3 eV where the measured activation energy is under 0.09, so a high one doesn't show that the real capture is slow."], "members": [{"member": "(+3/+2)", "note": "It lies on site 1 of O's 3 kinds (3 Ga at a mean 1.91 Å in the crystal) and site 2 of Ga's 2 kinds (6 O at a mean 2.00 Å in the crystal). +3 is never the stable charge. +2 is never the stable charge. Its own record has further notes.", "HSE06": 0.08, "r²SCAN": 0.01}, {"member": "(0/-1)", "note": "Its own record has further notes."}]}]}